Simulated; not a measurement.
{"formula": "La3Si2O8Cl", "space_group": "C2/c", "property": "barrier to an ion's migration", "of": {"ion": "Cl", "charge": -1, "mechanism": "interstitial", "path": "the easiest"}, "method": {"name": "HSE06 in a supercell, on paths from nudged elastic bands in the learned potential PET-MAD", "program": "The DFT code, with UPET 0.3.1 and ASE 3.30 for the paths", "known_error": "In our tests on 21 barriers of charged defects in insulators, nearly all of them vacancies, HSE06 missed the measured one by 0.16 eV on average and was too low in 17, where r²SCAN missed by 0.13 eV."}, "notes": ["The barrier is the least energy, above the lowest form of one isolated interstitial, at which the hops that were found join into an endless path. The energy to make the interstitial, its binding to other defects, and zero-point motion are left out.", "The potential's own figures, the hops' lengths and the size corrections come from structures that the learned potential PET-MAD relaxed and DFT didn't. The potential was trained on r²SCAN, and has no notion of charge.", "Each energy has its own size correction, for the strain between the defect and its periodic copies, which the potential finds in a cell of 252 atoms. By a sum over point charges, the charge's interaction with its copies makes the barrier too high by about 0.5 eV divided by the static permittivity, which wasn't calculated.", "HSE06 samples the supercell's whole zone with one special k-point.", "The search follows a limited number of forms and hops, and can miss a lower path.", "Fixed settings of the search for hops, unless a run says otherwise: BFGS relaxes the defect's forms to 0.015 eV/Å or for 150 steps, whichever comes first. Each hop is first relaxed halfway along, in up to 5 of the roomiest ways past the atoms in between. Only hops that may bear on a barrier, and a few more, get a band, by one of those ways. Another way gets one only if its middle lies below that band's top, so a lower way can be missed. A band starts with 5 to 9 images between its ends, and has springs of 1 eV/Å² and the improved tangent. FIRE moves it to 0.3 eV/Å or for 25 steps, and then, with its top image climbing and looser limits for the others, to 0.04 eV/Å or for 80 steps. A band that passes a resting place is split there. A top image that hasn't settled is then moved on its own, by BFGS. A hop is given up if its ends relax to other places, if over 0.12 eV/Å is left on its top image, or if an atom jumps over 2.2 Å between images. In a larger cell BFGS relaxes each form and saddle to 0.01 eV/Å or for 110 steps, with a saddle kept from moving along its unstable mode, or along its band if none is found. It counts as lost there if its fastest atom's distance to one of its 4 nearest neighbours changes by over 0.3 Å. Any band still running 120 minutes into the search is stopped, and so is any relaxation at 180 minutes.", "Fixed settings of the denser bands in PET-MAD: up to 12 hops that still have no saddle, and may decide the easiest path or the barrier that was asked for, get such bands from two starts, and keep the lower. Those have 7 to 35 images between their ends, whatever number the run has set, and springs of 5 eV/Å². FIRE moves them whole for up to 250 steps, and only then do their top images climb, by BFGS. They are given up 220 minutes into the search, and in this potential the search's other two limits on time are 180 minutes longer than usual.", "Fixed settings of DFT's correction of a hop: it takes up to 10 quasi-Newton steps, which start from the potential's force constants and move no atom over 0.2 Å. They end once the next is predicted to change the energy by under 0.02 eV, or 0.06 after the last that is allowed, and that change is added. A saddle whose first forces reach 0.15 eV/Å (rms) is also tested by a step off it, if any step is left. HSE06 takes its own such steps after the semilocal functional's, from that one's geometry and force constants wherever it has settled the cell.", "The remaining notes are on the crystal's structure and ground state.", "The gap in r²SCAN is typically 20 to 30% too narrow, by our tests."], "values": {"barrier_eV": 0.15, "path_crosses_the_crystal": "along c", "hops_calculated_in_DFT": [{"between": "two like forms of the interstitial", "atoms_move_by_Å": [2.14, 1.44, 1.44], "saddle_above_the_lowest_form_eV": 0.15}], "neighbours_of_the_ion_that_moves_farthest": {"at_the_limiting_saddle": "4 O at 2.85 to 3.04 Å and 2 La at 2.87 Å", "nearest_other_atom_there": "Cl at 3.04 Å", "nearest_O_there_had_they_not_moved": "2.73 to 2.89 Å"}, "size_correction_in_the_barrier_eV": -0.13, "by_the_learned_potential_alone": {"barrier_eV": 0.14, "energies_along_the_limiting_hop_without_size_correction_eV": [0.0, 0.08, 0.21, 0.28, 0.22, 0.09, 0.0], "limiting_hop_bows_by_Å": 0.0}}, "structure": {"cell": {"a": 14.547, "b": 6.53, "c": 8.855, "beta": 98.39}, "sites": [["La", "4e", 0, 0.0676, 0.25], ["La", "8f", 0.1849, 0.3963, 0.67], ["Si", "8f", 0.1583, 0.0557, 0.0265], ["O", "8f", 0.0789, 0.1209, 0.5323], ["O", "8f", 0.145, 0.2354, 0.1467], ["O", "8f", 0.1545, 0.1175, 0.8486], ["O", "8f", 0.2412, 0.4435, 0.4187], ["Cl", "4e", 0, 0.5257, 0.25]], "relaxed_in": "r²SCAN", "starting_structure": "a measured one from the Crystallography Open Database"}, "ground_state": {"method": "r²SCAN", "program": "dft", "energy_above_hull_meV_per_atom": 0, "magnetic_order": "none"}, "notes_on_the_results": {"notes": ["The supercell has 84 atoms and repeats every 8.9 Å, with the crystal's lattice held. The interstitial is made by adding Cl⁻, against a uniform background charge, so no polaron goes with it. The lattice is r²SCAN's, and HSE06's own could give another barrier. The potential has no notion of charge, so its own energies may be those of another charge.", "As the potential relaxes it, without DFT, the interstitial is a pair of Cl atoms 2.87 Å apart, in place of one on a site of Cl.", "For comparison, r²SCAN by the DFT code puts the limiting saddle 0.16 eV above the same form of the interstitial, with the same correction for the cell's size, where HSE06 has 0.15. r²SCAN's forces were already small for the interstitial, which it left as the potential had relaxed it.", "On the interstitial as the potential had relaxed it, HSE06 found forces of 0.10 eV/Å (rms), and took 1 step, which moved atoms by up to 0.05 Å. On the saddle as r²SCAN had relaxed it, HSE06 found forces of 0.06 eV/Å (rms), for which the change from relaxing, under 0.02 eV, was only estimated.", "In the supercell the potential has 0.28 eV for the saddle that limits its own easiest path, and on the same structures, with no atom moved, a second potential, PET-OMat, has 0.29 eV."]}, "run_times": {"this_property": ["HSE06 single point, 4 runs: from 12 s (28 atoms, 9 k-points) to 61 s (85 atoms, 1 k-point, charged cell) on 16 vCPUs (AMD EPYC), summing to 3.0 min.", "r²SCAN single point, 4 runs: from 9 s (28 atoms, 9 k-points) to 33 s (85 atoms, 1 k-point, charged cell) on 4 vCPUs (AMD EPYC), summing to 98 s.", "The learned potential PET-MAD, relaxations and nudged elastic bands for an interstitial's hops, then single points of the smaller cell in PET-OMat (85 atoms, at least 1 path, minima and saddles relaxed again with 253 atoms): 8.5 min on 16 vCPUs (AMD EPYC).", "The learned potential PET-MAD, finite-difference Hessian to precondition DFT's steps, 2 runs (85 atoms): 66 to 79 s each on 4 vCPUs (Intel Xeon).", "Together these used 3.3 vCPU-hours."]}}